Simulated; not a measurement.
{"formula": "U2V2O11", "space_group": "P2_1/c", "property": "orbital make-up of the electronic states", "method": {"name": "r²SCAN, with Löwdin's projections of the states", "program": "our DFT code", "known_error": "In our tests on 61 crystals, our DFT code and VASP agreed within 0.05 eV on a centre and 1 point on a share nine times in ten, but another choice of orbitals often changes a share by 10 to 60% of itself, and typically moves a centre by 0.1 eV, or by 0.3 for an early metal's d and 0.7 for a metal's p."}, "notes": ["Our DFT code projects the states on free atoms' orbitals, made orthogonal by Löwdin's method, and our own script averages over energy, so counts and shares are approximate.", "A shell's centre is the mean energy of the middle 80% of its filled states, over all its element's atoms, and its marks are the means around their 10% and 90% points. Its count includes its share of the bonds, so a formally empty shell has one too.", "What a shell has below the lowest energy that is counted, as in the 2s bands of N, O and F, is left out, so its count can be short.", "Energies are from the valence-band top, and states are counted down to −12 eV. A shell may have gaps between its marks, so its centre is a mean and needn't be a level. Weight in a distant band can pull a mark far out, and the centre too.", "In reality the 5f states of U are much changed by spin–orbit coupling and by correlation, which are left out, so their figures are only a rough guide.", "The shares of the highest filled and the lowest empty state are means over any states that are degenerate with them. Those within 0.3 eV can differ, since a flatter band nearby can outweigh that state.", "The rest of the states lies in shells that aren't named, such as most elements' outer s, or in no orbital, as between the atoms. Most metals' empty p shells aren't projected on, so their neighbours' counts and shares take in part of that weight.", "The d shell of U is wide enough to take in part of the neighbours' states, so its weight in the filled states can be too high.", "The remaining notes are on the crystal's structure and ground state.", "Where empty 5f levels set the gap, that in r²SCAN can be far narrower than a hybrid functional's, and we haven't tested it against measurement.", "With spin–orbit coupling a gap in r²SCAN is usually too narrow, so it needn't be nearer the real one than the gap without."], "values": {"filled_shells": {"U 6d": {"electrons_per_atom": 1.6, "centre_eV": -3.05, "lower_mark_eV": -4.2, "upper_mark_eV": -1.8}, "U 5f": {"electrons_per_atom": 2.7, "centre_eV": -1.46, "lower_mark_eV": -3.2, "upper_mark_eV": -0.1}, "V 3d": {"electrons_per_atom": 2.9, "centre_eV": -3.49, "lower_mark_eV": -4.5, "upper_mark_eV": -1.9}, "O 2p": {"electrons_per_atom": 4.5, "centre_eV": -2.31, "lower_mark_eV": -4.1, "upper_mark_eV": -0.8}}, "shares_within_0.3_eV_of_the_valence_band_top_percent": {"O 2p": 52, "U 5f": 37, "V 3d": 2, "the rest": 9}, "shares_within_0.3_eV_of_the_conduction_band_bottom_percent": {"U 5f": 77, "V 3d": 18, "O 2p": 4, "U 6d": 1, "the rest": 1}, "shares_of_the_highest_filled_state_percent": {"O 2p": 60, "U 5f": 30, "V 3d": 1, "the rest": 9}, "shares_of_the_lowest_empty_state_percent": {"U 5f": 83, "V 3d": 14, "O 2p": 2, "the rest": 2}}, "structure": {"cell": {"a": 5.798, "b": 13.143, "c": 7.309, "beta": 119.81}, "sites": [["U", "4e", 0.3362, 0.1767, 0.6704], ["V", "4e", 0.2939, 0.0717, 0.1485], ["O", "2a", 0, 0, 0], ["O", "4e", -0.0043, 0.1478, 0.5498], ["O", "4e", 0.2881, 0.153, 0.3273], ["O", "4e", 0.3335, 0.1578, 0.9926], ["O", "4e", 0.3181, 0.6968, 0.7023], ["O", "4e", 0.4487, 0.0081, 0.7357]], "relaxed_in": "r²SCAN", "starting_structure": "a calculated one from the Materials Project"}, "ground_state": {"method": "r²SCAN", "program": "our DFT code", "energy_above_hull_meV_per_atom": 12, "magnetic_order": "none"}, "run_times": {"this_property": ["Our DFT code, r²SCAN single point with density of states (30 atoms, 60 k-points, 450-point k-mesh for the density of states): 3.3 min on 16 vCPUs (AMD EPYC)."]}}